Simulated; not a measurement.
{"formula": "SrSb2", "space_group": "P2_1/m", "property": "Bader charges", "method": {"name": "r²SCAN+rVV10, with Bader's analysis of the density", "program": "our DFT code", "known_error": "In our tests on over 100 crystals, our DFT code's and VASP's mean charges of an element differed by 0.01 e in the median, and by about 0.3 e at most, in perchlorates, where our DFT code's match a calculation with all the electrons."}, "notes": ["Sites are numbered by element in the order of the structure's list, and are given only where an element's atoms differ by 0.05 e or more.", "A Bader charge is not an oxidation state: in a salt it's usually smaller, and in an alloy it also counts how the atoms share the space.", "Our own script averages the atoms' charges, and gives any maximum of the density on a bond between two like atoms of a non-metal or metalloid to those atoms.", "Electrons between the atoms, as in an electride, count as an atom's unless the density has a maximum there.", "The values leave out spin–orbit coupling."], "caution": "The crystal's structure or ground state is in some doubt; see the notes after the results.", "structure": {"cell": {"a": 4.907, "b": 4.296, "c": 9.225, "beta": 100.89}, "sites": [["Sr", "2e", 0.1014, 0.25, 0.2143], ["Sb", "2e", 0.4372, 0.25, 0.8908], ["Sb", "2e", 0.6883, 0.25, 0.4808]], "relaxed_in": "r²SCAN+rVV10", "starting_structure": "a calculated one from the Materials Project"}, "values": {"mean_charges_e": {"Sr": 1.38, "Sb": -0.69}, "charges_of_unlike_sites_e": {"Sb1": -0.8, "Sb2": -0.58}, "mean_basin_volumes_Å3": {"Sr": 20.2, "Sb": 37.6}}, "ground_state": {"method": "r²SCAN+rVV10", "program": "our DFT code", "energy_above_hull_meV_per_atom": 0, "magnetic_order": "none"}, "notes_on_the_results": {"notes": ["The remaining notes are on the crystal's structure and ground state.", "Learned potentials relaxed some other structures of this formula and put them higher, and DFT didn't calculate them, so one may still be lower.", "The ground state's bands, in r²SCAN+rVV10, touch or overlap only slightly, and that functional can close a real gap."]}, "run_times": {"this_property": ["Our DFT code, r²SCAN+rVV10 single point with Bader charges (6 atoms, 216 k-points): 13 s on 4 vCPUs (AMD EPYC)."]}}